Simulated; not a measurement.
{"formula": "SnF4", "space_group": "Ccce", "property": "one free layer's structure and bands, and the energy to peel it off the crystal", "method": {"name": "r²SCAN+rVV10, with HSE06 for the gap that is marked so", "program": "dft", "known_error": "In our tests its exfoliation energies lay within the wide scatter of measurements for three crystals and 35% under the one measurement for a fourth, the gaps of 11 monolayers were on average a fifth narrower than tunnelling spectra give on a substrate (which itself narrows them), and the ionisation energies of three dichalcogenides were within 0.15 eV of the usual values on a substrate, so that with the narrow gaps their affinities came out 0.4 to 0.6 eV too large, while wide-gap BN's ionisation energy was 1.5 eV too small. Those tests were all without HSE06."}, "notes": ["The layer's other figures leave out spin–orbit coupling.", "The shortest contact between the crystal's layers is F–F.", "The layer was relaxed with about 14 Å of vacuum between its images, keeping its symmetry, and wasn't tested for distortions or unstable vibrations. Its cell is converged to about 0.3% by its stress, with any steps made between relaxations in fixed cells.", "The space group and the ground state are the bulk crystal's, as are the sizes of the errors in the later notes, though their warnings about the method hold for the layer too.", "The remaining notes are on the crystal's structure and ground state.", "The gap of a halide in r²SCAN+rVV10 is typically 25 to 35% too narrow, by our tests."], "caution": "Some of these results are doubtful; see the notes after them.", "structure": {"free_layer": {"layer_group_in_its_standard_setting": "p4/nbm", "cell": {"a": 4.87, "b": 4.87, "gamma": 90.0}, "columns": ["element", "x", "y", "height_Å"], "atoms": [["Sn", 0.0, 0.0, 0.0], ["Sn", 0.5, 0.5, 0.0], ["F", 0.1872, 0.6872, -1.101], ["F", 0.3128, 0.1872, -1.101], ["F", 0.6872, 0.8128, -1.101], ["F", 0.8128, 0.3128, -1.101], ["F", 0.1872, 0.3128, 1.101], ["F", 0.3128, 0.8128, 1.101], ["F", 0.6872, 0.1872, 1.101], ["F", 0.8128, 0.6872, 1.101]], "relaxed_in": "r²SCAN+rVV10"}, "bulk_crystal": {"origin_choice": 2, "cell": {"a": 4.89, "b": 9.775, "c": 4.853}, "sites": [["Sn", "4a", 0, 0.25, 0.25], ["F", "16i", 0.183, 0.1378, 0.5613]], "relaxed_in": "r²SCAN+rVV10", "starting_structure": "a calculated one from the Open Quantum Materials Database"}}, "values": {"exfoliation_energy_meV_per_Å2": 15.4, "exfoliation_energy_meV_per_atom": 36, "exfoliation_energy_from_a_better_stacking_meV_per_Å2": 18.4, "layer_band_gap_eV": 4.52, "layer_gap_is_direct": true, "layer_valence_top_at": "Γ", "layer_conduction_bottom_at": "Γ", "layer_band_gap_hse06_eV": 5.9, "layer_band_gap_with_spin_orbit_eV": 4.51, "layer_ionisation_energy_eV": 10.49, "layer_electron_affinity_eV": 5.96, "layer_magnetic_order": "none", "layer_thickness_between_outermost_nuclei_Å": 2.2, "layer_strain_when_freed_percent": {"least": -0.3, "greatest": 0.3}, "layer_spacing_in_the_crystal_Å": 4.89, "shortest_contact_between_layers_Å": 2.77}, "ground_state": {"method": "r²SCAN+rVV10", "program": "dft", "energy_above_hull_meV_per_atom": 54, "magnetic_order": "none"}, "notes_on_the_results": {"notes": ["By an estimate from runs of rigid layers, the crystal would gain 3.0 meV/Å² by sliding its layers to another stacking.", "Where the edges lie is less sure than the gap, since other valleys may come close.", "In HSE06, by the DFT code, at the same positions and without spin–orbit coupling, the layer's gap is 5.90 eV, direct or nearly so. The crystal's gap in HSE06 is 5.52 eV.", "In the DFT code's r²SCAN+rVV10, the layer's gap is 4.51 eV with spin–orbit coupling and 4.52 eV without.", "The remaining notes are on the crystal's structure and ground state.", "The crystal's relaxation began in space group P2/c with 10 atoms in the primitive cell, and ended within 0.03 Å of the higher symmetry of space group Ccce.", "The crystal lies 54 meV per atom above another structure of this formula, a measured one (COD 1528582) in space group I4/mmm."]}, "run_times": {"this_property": ["r²SCAN+rVV10 single point, 31 runs (10 atoms): from 10 s to 30 s (both of those: 150 k-points) on 4 vCPUs (Intel Xeon), summing to 9.2 min.", "r²SCAN+rVV10 relaxation in a fixed cell, 4 runs (10 atoms, 25 k-points, cell with vacuum): from 10 s (2 steps) to 37 s (5 steps) on 4 vCPUs (Intel Xeon), summing to 1.9 min.", "r²SCAN+rVV10 single point with band energies, 4 runs (10 atoms, 25 k-points, cell with vacuum): from 6 s (bands at 3 k-points) to 34 s (bands at 26 k-points) on 4 vCPUs (Intel Xeon), summing to 72 s.", "HSE06 single point, 2 runs (10 atoms): 11 s (48 k-points) and 21 s (16 k-points, cell with vacuum) on 16 vCPUs (Intel Xeon).", "r²SCAN+rVV10+SOC single point with band energies (10 atoms, 16 k-points, bands at 9 k-points, cell with vacuum): 8 s on 16 vCPUs (Intel Xeon).", "Together these used 60 vCPU-minutes."]}}